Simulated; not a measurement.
{"formula": "PbS", "space_group": "Cmcm", "property": "phonon spectrum", "method": {"name": "harmonic phonons by finite displacements in r²SCAN+rVV10", "program": "Our DFT code for the forces and phonopy 4.13 for the interpolation, with our own scripts for the force constants and sums", "known_error": "In our tests of r²SCAN, 11 of 136 crystals with a measured structure had an imaginary mode, and in 7 crystals whose lowest mode was at 20i to 73i cm⁻¹, VASP's lay within 9 cm⁻¹ of it."}, "notes": ["The force constants are from frozen waves at 12 distinct wavevectors, on a superlattice that is at least 11 Å across.", "The LO–TO splitting is from Born charges and ε∞ found by perturbation theory in our DFT code with r²SCAN.", "The optical frequencies at Γ are without the shift of the longitudinal modes.", "The zone's boundary is listed only where a wave doubles the cell.", "The dispersion's lines are in the reciprocal axes of the conventional cell, and run from Γ up to the wave that doubles the primitive cell. A point with * is interpolated, which is least sure for the lowest branches, and can make a real mode imaginary. At ζ = 0 the longitudinal modes have their shift for that direction.", "A negative frequency is an imaginary one.", "Wavevectors q are in the reciprocal axes of the conventional cell. After ≡ comes the shortest equivalent one.", "The vibrations are calculated without spin–orbit coupling, which can shift them with such heavy atoms.", "The remaining notes are on the crystal's structure and ground state.", "Without spin–orbit coupling, the gap in r²SCAN+rVV10 of a compound of Pb, Bi or Po can be far wider than the real one, as it is in PbTe and Bi₂Te₃.", "With spin–orbit coupling a gap in r²SCAN+rVV10 is usually too narrow, so it needn't be nearer the real one than the gap without."], "caution": "Some of these results are doubtful; see the notes after them.", "values": {"has_imaginary_modes": true, "most_imaginary_frequency_cm-1": -14, "most_imaginary_at": "q = (1, 0, 0) ≡ (0, 1, 0)", "highest_frequency_cm-1": 272, "optical_frequencies_at_gamma_cm-1": [26, 27, 44, 62, 77, 152, 156, 203, 218], "highest_longitudinal_frequency_at_gamma_cm-1": 269, "frequencies_at_zone_boundary_cm-1": {"q = (1, 0, 0) ≡ (0, 1, 0)": [-14, 30, 31, 33, 50, 57, 76, 82, 144, 148, 223, 272], "q = (1/2, 1/2, 1/2)": [39, 39, 49, 49, 58, 58, 85, 85, 163, 163, 225, 225], "q = (1, 0, 1/2) ≡ (0, 1, 1/2)": [43, 43, 44, 44, 100, 100, 196, 196, 201, 201, 254, 254], "q = (0, 0, 1/2)": [44, 44, 56, 56, 94, 94, 198, 198, 198, 198, 239, 239], "q = (1/2, 1/2, 0)": [44, 46, 55, 55, 93, 99, 198, 200, 203, 208, 241, 251]}, "dispersion_cm-1": {"(ζ, 0, 0)": {"ζ = 0": [0, 0, 0, 26, 27, 44, 77, 152, 156, 203, 218, 236], "ζ = 1/4*": [-8, 24, 51, 64, 67, 85, 115, 185, 187, 209, 214, 238], "ζ = 1/2": [39, 46, 55, 62, 92, 98, 199, 200, 202, 207, 235, 255], "ζ = 3/4*": [40, 40, 41, 48, 76, 79, 128, 165, 185, 187, 226, 264], "ζ = 1": [-14, 30, 31, 33, 50, 57, 76, 82, 144, 148, 223, 272]}, "(0, ζ, 0)": {"ζ = 0": [0, 0, 0, 26, 27, 44, 62, 77, 152, 156, 218, 269], "ζ = 1/4*": [-5, 10, 19, 29, 31, 44, 64, 77, 151, 155, 219, 269], "ζ = 1/2": [-9, 18, 31, 35, 36, 47, 72, 77, 148, 152, 221, 270], "ζ = 3/4*": [-13, 25, 32, 35, 46, 54, 77, 79, 145, 149, 223, 271], "ζ = 1": [-14, 30, 31, 33, 50, 57, 76, 82, 144, 148, 223, 272]}, "(0, 0, ζ)": {"ζ = 0": [0, 0, 0, 27, 44, 62, 77, 152, 156, 203, 218, 234], "ζ = 1/8*": [20, 21, 31, 34, 55, 76, 88, 163, 166, 206, 214, 238], "ζ = 1/4*": [33, 37, 38, 58, 74, 77, 135, 182, 187, 206, 215, 241], "ζ = 3/8*": [41, 43, 49, 60, 89, 89, 175, 193, 201, 202, 229, 242], "ζ = 1/2": [44, 44, 56, 56, 94, 94, 198, 198, 198, 198, 239, 239]}}, "density_of_states": {"bin_width_cm-1": 20, "percent_of_modes": [1, 10, 22, 9, 10, 2, 2, 4, 7, 11, 6, 10, 5, 1], "percent_imaginary": 0.1}, "mean_frequency_cm-1": null, "zero_point_energy_meV_per_atom": null, "vibrational_entropy_J_per_K_mol_atoms": null, "isochoric_heat_capacity_J_per_K_mol_atoms": null}, "measured": ["Measured on PbS (Fm-3m): highest zone-centre phonon 65.04 cm⁻¹ (300 K, zone-centre TO phonon).", "Measured on PbS (Fm-3m): highest zone-centre phonon 65 cm⁻¹ (at 300 K).", "Measured on PbS (phase not stated): zone-centre LO phonon 26.3 meV, or 212 cm⁻¹ (4.2 K, tunnel diode conductance).", "Measured on PbS (Fm-3m): zone-centre LO phonon 204.8 cm⁻¹ (300 K).", "Measured on PbS (cubic, Fm-3m): zone-centre LO phonon 223 cm⁻¹."], "structure": {"cell": {"a": 4.131, "b": 11.734, "c": 4.258}, "sites": [["Pb", "4c", 0, 0.1275, 0.25], ["S", "4c", 0, 0.3562, 0.25]], "relaxed_in": "r²SCAN+rVV10", "starting_structure": "a calculated one from the Materials Project"}, "ground_state": {"method": "r²SCAN+rVV10", "program": "our DFT code", "energy_above_hull_meV_per_atom": 19, "magnetic_order": "none"}, "notes_on_the_results": {"notes": ["There are imaginary modes at 2 of the 12 wavevectors that were calculated. The lowest calculated mode is 14i cm⁻¹ at the zone-boundary point q = (1, 0, 0) ≡ (0, 1, 0). It has 98% of its kinetic energy on Pb, and moves the atoms mostly along a. Pb moves furthest. So the crystal would probably distort at 0 K, unless zero-point motion prevents it. Heat can make such a structure stable, which harmonic phonons can't show.", "The sums over the modes don't count as values, since they need every mode to be real. With every imaginary mode, which is 0.1% of all, taken as a real one of the same size, the sums over the zone give a mean frequency of 122 cm⁻¹, a zero-point energy of 22.7 meV per atom, and at 298 K an entropy of 44.6 and a heat capacity of 24.0 J/(K·mol of atoms).", "The remaining notes are on the crystal's structure and ground state.", "The crystal lies 19 meV per atom above another structure of this formula, a measured one (COD 9013402) in space group Fm-3m."]}, "run_times": {"this_property": ["Our DFT code, r²SCAN+rVV10 single point, 7 runs (4 atoms, 288 k-points): 5 to 15 s each on 4 vCPUs (AMD EPYC), summing to 76 s.", "Our DFT code, r²SCAN+rVV10 single point, 36 runs: from 5 s (8 atoms, 144 k-points) to 17 s (16 atoms, 72 k-points) on 16 vCPUs (AMD EPYC), summing to 6.7 min.", "Our DFT code, r²SCAN DFPT permittivity and Born charges with their ground state (4 atoms, 216 k-points, 1,056-point k-mesh for the density and further k-points of its own for the field's response): 83 s on 4 vCPUs (AMD EPYC).", "phonopy, phonon spectrum and thermal properties from given force constants (4 atoms): 2 s on 4 vCPUs (AMD EPYC).", "phonopy, phonon density of states from given force constants (4 atoms): 1 s on 4 vCPUs (Intel Xeon).", "phonopy, phonon dispersion from given force constants (4 atoms): 1 s on 4 vCPUs (Intel Xeon).", "Together these used 2.0 vCPU-hours."]}}